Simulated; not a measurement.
{"formula": "AgCu2Cl6", "space_group": "P-1", "property": "relaxed structure and formation energy", "method": {"name": "r²SCAN+rVV10", "program": "dft", "known_error": "On compounds with a large volume per atom in our tests, it missed measured formation enthalpies by 0.06 eV per atom and volumes by 1.7% on average. Its competing phases and elements may have used any of our builds. Put on one zero, their energies agreed within 0.13 meV per atom in nine of ten, but about one magnetic run in fifty ended in another state."}, "notes": ["The hull is built from a list of measured and predicted phases of these elements, in the same method. Most of those were relaxed by a learned potential and then loosely by DFT, which in a few left the potential's cell as it was.", "In our tests the cohesive energies of 22 transition metals missed by 0.4 eV per atom on average, and a compound carries its elements' errors in proportion.", "A label such as Cl1 counts that element's sites, in the structure's order.", "The formation energy is relative to fcc Ag, fcc Cu and Cl₂ molecules.", "Our list of phases has no other structure of this formula, so none was compared.", "r²SCAN binds monovalent Cu in halides too weakly against divalent Cu and the metal, by 0.3 to 0.5 eV for each Cu atom in our tests against measurement. So it makes the real CuCl, CuBr and CuI unstable, and halides with less Cu too stable.", "Without a U, the gap in r²SCAN+rVV10 of a compound with moments on an open d shell can be several times too narrow.", "r²SCAN+rVV10 can choose the wrong magnetic order, or give one to a crystal that really has none."], "values": {"formation_energy_eV_per_atom": -0.712, "energy_above_hull_meV_per_atom": 16, "cohesive_energy_eV_per_atom": 2.86, "band_gap_eV": 0.24, "gap_is_direct": false, "least_direct_gap_eV": 0.75, "density_g_per_cm3": 3.76, "volume_Å3_per_atom": 21.99, "magnetic_order": "ferromagnetic", "kind_of_order_is_decided_in_this_method": true, "net_moment_μB_per_formula_unit": 3.0, "dimensions_of_bonding": 3, "is_polar": false, "nearest_neighbours_Å": {"Cu–Cl": 2.27, "Ag–Cl": 2.48}, "neighbours": {"Ag": "6 Cl (2 at 2.48, 2 at 2.49 and 2 at 2.91 Å) [AgCl₆ octahedron, uneven bonds, angles 75 to 105°]", "Cu": "6 Cl (4 at 2.27 to 2.30 and 2 at 2.70 to 2.86 Å) [CuCl₆ octahedron, uneven bonds, angles 85 to 96°]", "Cl1": "2 Cu at 2.27 and 2.30 Å (95° apart) and 1 Ag at 2.91 Å", "Cl2": "2 Cu at 2.29 and 2.86 Å and 1 Ag at 2.48 Å", "Cl3": "2 Cu at 2.28 and 2.70 Å and 1 Ag at 2.49 Å"}, "shortest_distances_of_other_pairs_Å": {"Cu–Cu": 3.36, "Ag–Cu": 3.63}, "lowest_mixture_of_other_formulas": [{"formula": "CuCl2", "space_group": "C2/m", "share_of_atoms": 0.667, "formation_energy_eV_per_atom": -0.804, "structure_is_from": "the Materials Project"}, {"formula": "Ag3Cl5", "space_group": "C2/m", "share_of_atoms": 0.296, "formation_energy_eV_per_atom": -0.621, "structure_is_by_analogy": true}, {"formula": "Cl2", "space_group": "Cmce", "share_of_atoms": 0.037, "formation_energy_eV_per_atom": -0.207, "structure_is_from": "the Materials Project"}], "energy_above_that_mixture_meV_per_atom": 16}, "structure": {"cell": {"a": 5.969, "b": 6.139, "c": 6.282, "alpha": 84.26, "beta": 71.97, "gamma": 64.79}, "sites": [["Ag", "1a", 0, 0, 0], ["Cu", "2i", 0.1699, 0.6624, 0.4876], ["Cl", "2i", 0.0416, 0.4006, 0.7279], ["Cl", "2i", 0.2674, 0.9409, 0.2517], ["Cl", "2i", 0.379, 0.7055, 0.7187]], "relaxed_in": "r²SCAN+rVV10", "before_relaxation": {"source": "a calculated one from the Alexandria database", "space_group": "P-1", "cell": {"a": 6.359, "b": 6.488, "c": 6.569, "alpha": 83.81, "beta": 69.8, "gamma": 66.29}, "sites": [["Ag", "1a", 0, 0, 0], ["Cu", "2i", 0.1742, 0.6526, 0.4715], ["Cl", "2i", 0.0243, 0.4264, 0.7206], ["Cl", "2i", 0.2771, 0.8907, 0.22], ["Cl", "2i", 0.3389, 0.7284, 0.6914]]}}, "notes_on_the_results": {"notes": ["DFT reaches this structure both by itself and after a learned potential has taken the relaxation's first steps. No distortion of lower symmetry was looked for, except any that an order of spins or orbitals brings, so the crystal may be unstable against one.", "Through its 6 Cl, Ag shares edges with 4 Cu, and corners with 4 Cu. Through its 6 Cl, Cu shares edges with 2 Ag and 3 Cu, and corners with 2 Ag.", "The crystal's strongest bonds, judged by their lengths, formed layers before its relaxation, and now form a three-dimensional network. A bond that joins them, Cu–Cl, has shortened from 2.99 to 2.70 Å.", "The band gap runs from the top of the valence bands at the zone-boundary point k = (0.5, 0, 0) in the majority spin to the bottom of the conduction bands at a point near k = (0.09, −0.37, 0.44) in the other. The least direct gap within one spin lies at a point near k = (0, 0.44, −0.29). Here k is in the reciprocal axes of the conventional cell."]}, "run_times": {"relaxation_and_ground_state": ["The learned potential PET-MAD, first guess at the structure, which DFT may not use (9 atoms): 14 s on 4 vCPUs (Intel Xeon).", "r²SCAN+rVV10 single point, 3 runs (9 atoms): from 10 s (72 k-points, light settings) to 18 s (48 k-points, spin-polarised) on 4 vCPUs (AMD EPYC), summing to 43 s.", "r²SCAN+rVV10 single point, 25 runs (spin-polarised): from 7 s (9 atoms, 80 k-points, light settings) to 24 s (9 atoms, 288 k-points) on 16 vCPUs (AMD EPYC), summing to 4.8 min.", "r²SCAN+rVV10 relaxation, 3 runs (9 atoms, spin-polarised): from 9 s (60 k-points, 2 steps) to 23 s (180 k-points, 6 steps) on 16 vCPUs (AMD EPYC), summing to 54 s.", "r²SCAN+rVV10 single point, 6 runs (spin-polarised, light settings): from 12 s (9 atoms, 72 k-points) to 27 s (18 atoms, 36 k-points) on 16 vCPUs, summing to 2.2 min.", "r²SCAN+rVV10 single point with band energies, 3 runs (9 atoms, 210 k-points, spin-polarised): from 16 s (bands at 30 k-points) to 26 s (bands at 376 k-points) on 16 vCPUs (AMD EPYC), summing to 62 s.", "Together these used 2.4 vCPU-hours."]}}